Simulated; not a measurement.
{"formula": "Ca2GaSn2", "space_group": "P4/mbm", "property": "Mössbauer parameters", "of": {"nucleus": "119Sn"}, "method": {"name": "r²SCAN", "program": "dft", "known_error": "In our tests its isomer shifts missed 27 measured ones by 0.12 mm/s on average, and its splittings were typically a quarter off, and too large for tin(II)."}, "notes": ["The parameters are for atoms at rest. Velocities are for the γ ray of 23.87 keV. The splitting has the sign of eQVzz, for the excited level's tabulated quadrupole moment Q of −132 mb (Stone, IAEA, INDC(NDS)-0833, 2021).", "The isomer shift is against CaSnO₃ or SnO₂, from the density at the nucleus by a straight line that is fitted to the measured shifts of 27 sites. How well it ranks similar crystals hasn't been tested.", "Spin–orbit coupling is left out, which can move the gradients at and beside Sn. In our tests it moved some heavy elements' by next to nothing, and Bi's in Bi₂Se₃ by over half."], "structure": {"cell": {"a": 7.522, "c": 4.807}, "sites": [["Ca", "4g", 0.1695, 0.6695, 0], ["Ga", "2b", 0, 0, 0.5], ["Sn", "4h", 0.3622, 0.8622, 0.5]], "relaxed_in": "r²SCAN", "starting_structure": "a calculated one from the Alexandria database"}, "values": {"sites": {"Sn": {"isomer_shift_mm_per_s": 2.15, "quadrupole_splitting_mm_per_s": 2.11, "Vzz_1e21_V_per_m2": -25.3, "asymmetry": 0.17, "Vzz_axis": "along c"}}}, "ground_state": {"method": "r²SCAN", "program": "dft", "energy_above_hull_meV_per_atom": 138, "magnetic_order": "none"}, "notes_on_the_results": {"notes": ["By Löwdin's projections, Sn's valence shell holds 1.40 s and 2.96 p electrons, of which the p orbital along the axis of Vzz holds 1.26 electrons, and the two across it 0.85 each on average. These counts move charge from anions to cations, so they compare only between sites with like neighbours, and to about 0.03 electron. In our tests such counts followed large changes of a gradient, but not always those of about 10%. In a few test crystals an s electron was worth about +3.6 mm/s of shift, and a p electron −0.4."]}, "run_times": {"this_property": ["r²SCAN single point with electric field gradients (10 atoms, 1,408 k-points): 19 s on 16 vCPUs (Intel Xeon).", "r²SCAN single point with electric field gradients (10 atoms, 648 k-points): 72 s on 4 vCPUs (Intel Xeon).", "r²SCAN single point (10 atoms, 320 k-points): 56 s on 4 vCPUs (Intel Xeon).", "Together these used 14 vCPU-minutes."]}}